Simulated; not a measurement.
{"formula": "CaSbF5", "space_group": "C2/c", "property": "Mössbauer parameters", "of": {"nucleus": "121Sb"}, "method": {"name": "r²SCAN", "program": "dft", "known_error": "In our tests its isomer shifts missed 16 measured ones by 0.5 mm/s on average, and its quadrupole couplings missed 83 measured ones of various elements, three of them Sb's, by 10% in the median."}, "notes": ["The parameters are for atoms at rest. Velocities are for the γ ray of 37.13 keV. The coupling is eQVzz, for the ground level's tabulated quadrupole moment Q of −543 mb (Stone, IAEA, INDC(NDS)-0833, 2021).", "The isomer shift is against InSb, from the density at the nucleus by a straight line that is fitted to the measured shifts of 16 sites. In our tests that line put InSb itself at +0.47 mm/s, and not at zero. How well it ranks similar crystals hasn't been tested.", "Spin–orbit coupling is left out, which can move the gradients at and beside Sb. In our tests it moved some heavy elements' by next to nothing, and Bi's in Bi₂Se₃ by over half.", "The remaining notes are on the crystal's structure and ground state.", "The gap of a halide in r²SCAN is typically 25 to 35% too narrow, by our tests."], "structure": {"cell": {"a": 9.031, "b": 7.194, "c": 8.347, "beta": 112.05}, "sites": [["Ca", "4a", 0, 0, 0], ["Sb", "4e", 0, 0.4989, 0.25], ["F", "4e", 0, 0.0827, 0.25], ["F", "8f", 0.0348, 0.3127, 0.5942], ["F", "8f", 0.2348, 0.4404, 0.8953]], "relaxed_in": "r²SCAN", "starting_structure": "a calculated one from the Alexandria database"}, "values": {"sites": {"Sb": {"isomer_shift_mm_per_s": -6.5, "quadrupole_coupling_mm_per_s": 11.41, "Vzz_1e21_V_per_m2": -26.0, "asymmetry": 0.66, "Vzz_axis": "along b"}}}, "ground_state": {"method": "r²SCAN", "program": "dft", "energy_above_hull_meV_per_atom": 80, "magnetic_order": "none"}, "notes_on_the_results": {"notes": ["By Löwdin's projections, Sb's valence shell holds 1.77 s and 1.45 p electrons, of which the p orbital along the axis of Vzz holds 0.64 electrons, and the two across it 0.40 each on average. These counts move charge from anions to cations, so they compare only between sites with like neighbours, and to about 0.03 electron. In our tests such counts followed large changes of a gradient, but not always those of about 10%. In a few test crystals an s electron was worth about −19 mm/s of shift, and a p electron +1.", "The remaining notes are on the crystal's structure and ground state.", "Another structure of this formula, one from the Materials Project in space group Cmcm, lies 69 meV per atom below the crystal."]}, "run_times": {"this_property": ["r²SCAN single point with electric field gradients (14 atoms, 144 k-points): 25 s on 4 vCPUs (Intel Xeon).", "r²SCAN single point (14 atoms, 144 k-points): 35 s on 4 vCPUs (Intel Xeon).", "Together these used 4.0 vCPU-minutes."]}}